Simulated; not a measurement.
{"formula": "V12GaSn3", "space_group": "Pmmm", "property": "magnetic ground state among collinear orders", "method": {"name": "r²SCAN", "program": "dft", "known_error": "On metals of V to Ni other than oxides and halides in our tests, it told rightly whether a magnet has a net moment or is an antiferromagnet in 82 of 96, made strong magnets' net moments 14% too large on average, and gave moments to 13 of 22 that have no magnetic order. Its competing phases and elements may have used any of our builds. Put on one zero, their energies agreed within 0.13 meV per atom in nine of ten, but about one magnetic run in fifty ended in another state."}, "notes": ["The moments are spins alone, and a site's is that within a sphere whose radius is about 0.4 of its atom's shortest bond.", "A label such as V1 counts that element's sites, in the structure's order.", "The values with spin–orbit coupling rest on a further run, with no atom moved and the spins started along c. All the others leave it out.", "Plain r²SCAN's moments in the antiferromagnetic metals that we tested were about right where the measured ones are large, but 1 to 2 μB too high where those are about 2 μB or less. Plain r²SCAN also gives moments, small or large, to many metals that have no magnetic order."], "caution": "Some of these results are doubtful; see the notes after them.", "structure": {"cell": {"a": 4.96, "b": 4.957, "c": 9.965}, "sites": [["V", "2i", 0.2591, 0, 0], ["V", "2j", 0.2482, 0, 0.5], ["V", "2r", 0, 0.5, 0.1207], ["V", "2r", 0, 0.5, 0.3739], ["V", "4v", 0.5, 0.2537, 0.242], ["Ga", "1f", 0.5, 0.5, 0], ["Sn", "1h", 0.5, 0.5, 0.5], ["Sn", "2q", 0, 0, 0.2489]], "relaxed_in": "r²SCAN", "starting_structure": "a calculated one from the Alexandria database"}, "values": {"magnetic_order": "antiferromagnetic", "kind_of_order_is_decided_in_this_method": true, "net_moment_μB_per_formula_unit": 0.0, "site_moments_μB": {"V1": [1.24, -1.24], "V2": [1.38, -1.38], "V3": [1.32, -1.32], "V4": [1.42, -1.42], "V5": [1.33, -1.33, 1.29, -1.29]}, "with_spin_orbit": {"sizes_of_spin_moments_μB": {"V": {"from": 1.24, "to": 1.42}}}, "without_it_on_the_same_k_points": {"sizes_of_spin_moments_μB": {"V": {"from": 1.24, "to": 1.43}}}, "list_of_orders": [{"order": "the ground state's order (spins opposed in all of the V1–V1 pairs at 2.39 Å and all of the V3–V4 pairs at 2.52 Å)", "energy_meV_per_magnetic_atom": -56}, {"order": "spins opposed in none of the V1–V1 pairs at 2.39 Å and all of the V3–V4 pairs at 2.52 Å (0.2 to 0.7 μB on only 2/3 of the V)", "energy_meV_per_magnetic_atom": 0}]}, "ground_state": {"method": "r²SCAN", "program": "dft", "energy_above_hull_meV_per_atom": 20}, "notes_on_the_results": {"notes": ["By their coarse meshes of k-points, the list's energies can be several meV off.", "Spins are opposed in all of the V1–V1 pairs at 2.39 Å and in all of the V3–V3 pairs at 2.41 Å.", "This is the lowest state found from 57 collinear starts. The list's distances and energies, per V, are from rougher runs with fewer k-points, on one structure close to the final one. With the two compared states relaxed and with the full k-points, this state lies 43 meV per V below parallel spins.", "In its magnetic order, a distortion shifts atoms by up to 0.06 Å, which is averaged out in the structure that is given.", "In the relaxed state with parallel spins, an ion's moment is under half of its size here, so that difference isn't a coupling of the spins."]}}